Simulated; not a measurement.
{"formula": "InAs", "crystal": "InAs", "space_group": "F-43m", "property": "how much a point defect lowers the lattice thermal conductivity", "of": {"defect": "Zr on In's site", "site": "4a (0, 0, 0)", "charge": 1, "unpaired_electrons": 0, "guest's_distance_from_that_site_in_r²SCAN_Å": 0.0, "masses_amu": {"Zr": 91.2, "In": 114.8}, "1e20_per_cm3_as_percent_of_the_atoms": 0.29}, "series": ["Defects on In's site in InAs, at a charge of +1, as scatterers of heat", "Zr on In's site in InAs, at each charge, as a scatterer of heat", "Zr on In's site in different crystals, at a charge of +1, as a scatterer of heat"], "method": {"programs": "VASP 6.6.1 for the forces, phono3py 4.13 for three-phonon scattering and the Boltzmann equation, FourPhonon 1.3 for four-phonon scattering, and our own scripts for the sum over the three lowest branches, isotope scattering (by Tamura's formula), relaxations, force constants and T-matrix", "steps": ["The defect's spin and starting structure were taken from a separate search of ours in VASP, among several structures. By that search's energies in r²SCAN+rVV10, set against HSE06's band edges, this is its stable charge for Fermi levels from 0 to 0.42 eV above the valence-band top, in a gap of 0.43 eV.", "It was relaxed in r²SCAN in supercells of 64 and 216 sites, and from r²SCAN's structure in HSE06 and in PBEsol in 64, each at that method's own lattice constants, in a uniform background charge. Since one k-point can distort a defect in the small supercell, r²SCAN relaxed it there with 4 symmetric ones, and the force that one alone then leaves was taken out of the other two methods' relaxations. Its distances and stretching constants are given for the large supercell in r²SCAN, and for the small one in the other two.", "In each of those, force constants were calculated for the guest and its first neighbours, and for any far-moved or spin-bearing atoms and their neighbours, by moves of ±0.02 Å, with symmetry used for equivalent atoms. In r²SCAN's small supercell that was done for the nearest 17 atoms, out to about the second neighbours, and every method takes the outer ones' part from there. HSE06 and PBEsol take the change from the small supercell to the large one from r²SCAN. Further out, to about 12 Å, the change in the force constants comes from the defect's strain and the pure crystal's third-order constants.", "Each phonon's rate of scattering is the T-matrix's, which holds to all orders for one defect in an endless crystal (after Mingo and others, 2010). It's averaged over the defect's orientations, multiplied by the concentration, and added to the phonon's other rates. A rate that is given for a frequency is a weighted mean over the phonons within about 12% of it, each scaled to it as the fourth power (or within about 20% and as the square, for the pure crystal's). So near a sharp resonance it can be far from the rate at that very frequency. Mass and bonds interfere, so their separate parts don't add up to the whole. A resonance here is a frequency at which one scattering channel's phase shift rises through an odd multiple of π/2, where that channel scatters as strongly as it can. It may be sharp or very broad, and is counted only if the shift goes on by at least 0.1π before it falls back. The shifts are found with the crystal's spectrum smoothed over about 0.2% of its highest frequency, so a resonance that needs a sharper feature of that spectrum, such as a flat band's edge, isn't counted. In 200 tests on coarser grids of frequencies and wavevectors, 96% gave the same result within 3%. In the others the lowest resonance moved by up to 60%, or was found on only one grid.", "The pure crystal was relaxed in each method, at 0 K and with no thermal expansion. HSE06's was relaxed in r²SCAN with the hybrid's change in the forces and stress added, as found in a supercell of 64 atoms.", "Its harmonic force constants come from moving each atom by ±0.02 Å, in r²SCAN in a supercell of 216 atoms. HSE06's and PBEsol's are those, plus the method's own difference from r²SCAN in 64 atoms. Each supercell has one k-point, away from Γ, and a cutoff of 420 eV. The host's In has its d shell in the PAW core. The dipoles' long-range part has VASP's Born charges in PBEsol, and the electronic permittivity in HSE06 from our DFT code. It's multiplied by 1.01 in HSE06 and 0.86 in PBEsol, as fitted to their distant force constants.", "Its third- and fourth-order constants were fitted to the forces in small, randomly shaken supercells, in r²SCAN and in PBEsol. HSE06 has no fit of its own. It takes r²SCAN's, with the third order multiplied by 1.03, the ratio of the two methods' cubic forces in one shaken supercell.", "The conductivity is the lattice's alone, with three-phonon, four-phonon and natural isotope scattering, and is a mean over directions unless one is named. Relaxation times were summed over a mesh of 29,791 wavevectors, except in the three lowest branches, which our own script summed over 6,000 distinct ones that crowd towards Γ. There the three- and four-phonon rates are interpolated, with the three-phonon ones near Γ calculated on meshes two and four times as fine. For longer waves than were calculated, both are taken to fall as the square of the frequency. What the full solution of the Boltzmann equation adds to the relaxation times' result was taken from a mesh of 9,261 wavevectors, and the tunnelling between branches was added."], "known_error": "This method missed our pass mark against measurements at 300 K. For 11 impurities that give few free carriers, r²SCAN's added thermal resistivity is typically off by a factor of 1.6, either way, where the mark was 1.5. The worst three are off by 2.5 to 3, and the conductivity itself typically by 22%. Of 21 pairs of their samples that differ clearly, 15 are in the right order. A twelfth impurity gave no result. It's much worse for dopants that give free carriers. For five in Si, 3C-SiC and GaN, the measured added resistivity is typically four times r²SCAN's, and can be far more, probably because the carriers' own scattering is left out. So these values aren't those of a crystal with that many free carriers. The change in the force constants is cut off beyond the nearest atoms, in every method alike. Against r²SCAN's own forces for a frozen sound wave, on ten dopants, that put the bonds' part of the scattering off by about 10% in the middle of the acoustic band, and by a typical factor of 1.5 (2.7 at worst) at the lowest frequencies tested, either way. Against published calculations of 12 defects, r²SCAN's added resistivity is within 40% for nine. For three shallow dopants it's about two to four times smaller than theirs, which we haven't explained."}, "results": {"r²SCAN": {"mean_conductivity_at_300_K_without_free_carriers_W_per_m_K": {"pure": 25.3, "1e17 per cm³": 25.3, "1e18 per cm³": 25.1, "1e19 per cm³": 23.6, "1e20 per cm³": 16.6, "1e21 per cm³": 8.31}, "defects_per_cm3_that_lower_it_by": {"a tenth": 1.6e+19, "half": 2.7e+20}, "with_1e20_defects_per_cm3": {"fall_at_300_K_percent": 34, "added_thermal_resistivity_at_300_K_m_K_per_kW": 21, "conductivity_at_300_K_with_part_of_the_scattering_W_per_m_K": {"the change of mass alone": 24.5, "the change of the bonds alone": 16.9}, "other_conductivities_W_per_m_K": {"at 200 K": {"pure": 42.9, "with_defects": 23.7}, "at 400 K": {"pure": 17.5, "with_defects": 12.8}, "at 600 K": {"pure": 10.3, "with_defects": 8.47}, "with boundaries that limit free paths to 20 nm, at 300 K": {"pure": 3.37, "with_defects": 2.83}, "with boundaries that limit free paths to 100 nm, at 300 K": {"pure": 7.73, "with_defects": 5.71}, "with boundaries that limit free paths to 1000 nm, at 300 K": {"pure": 16.4, "with_defects": 10.5}}, "below_which_half_of_the_heat_is_carried_by_relaxation_times_at_300_K": {"frequency_THz": {"pure": 1.1}, "free_path_nm": {"pure": 420}}, "mean_scattering_rates_of_phonons_at_300_K_per_ns": {"0.5 THz": {"by_the_defects": 0.15, "by_their_mass_alone": 0.0027, "by_their_bonds_alone": 0.15, "in_the_pure_crystal": 2.8}, "1 THz": {"by_the_defects": 4.9, "by_their_mass_alone": 0.074, "by_their_bonds_alone": 4.8, "in_the_pure_crystal": 5.0}, "1.5 THz": {"by_the_defects": 33, "by_their_mass_alone": 1.4, "by_their_bonds_alone": 32, "in_the_pure_crystal": 29}, "2 THz": {"by_the_defects": 46, "by_their_mass_alone": 2.7, "by_their_bonds_alone": 36, "in_the_pure_crystal": 100}}}, "lowest_resonance": {"frequency_THz": 2.3}, "the_guest's_neighbours": [{"to": "4 As", "distance_Å": 2.62, "stretching_constant_eV_per_Å2": 6.9}], "In's_neighbours_in_the_pure_crystal": [{"to": "4 As", "distance_Å": 2.65, "stretching_constant_eV_per_Å2": 5.2}], "principal_stiffnesses_against_moving_that_atom_alone_eV_per_Å2": {"Zr": [11.8, 11.8, 11.8], "In in the pure crystal": [8.2, 8.2, 8.2]}}, "HSE06": {"mean_conductivity_at_300_K_without_free_carriers_W_per_m_K": {"pure": 28.4, "1e17 per cm³": 28.4, "1e18 per cm³": 28.2, "1e19 per cm³": 26.3, "1e20 per cm³": 18.1, "1e21 per cm³": 8.89}, "defects_per_cm3_that_lower_it_by": {"a tenth": 1.4e+19, "half": 2.3e+20}, "with_1e20_defects_per_cm3": {"fall_at_300_K_percent": 36, "added_thermal_resistivity_at_300_K_m_K_per_kW": 20, "conductivity_at_300_K_with_part_of_the_scattering_W_per_m_K": {"the change of mass alone": 27.5, "the change of the bonds alone": 18.3}, "other_conductivities_W_per_m_K": {"at 200 K": {"pure": 47.7, "with_defects": 25.7}, "at 400 K": {"pure": 19.9, "with_defects": 14.0}, "at 600 K": {"pure": 11.9, "with_defects": 9.44}, "with boundaries that limit free paths to 20 nm, at 300 K": {"pure": 3.5, "with_defects": 2.93}, "with boundaries that limit free paths to 100 nm, at 300 K": {"pure": 8.21, "with_defects": 6.01}, "with boundaries that limit free paths to 1000 nm, at 300 K": {"pure": 18.0, "with_defects": 11.3}}, "below_which_half_of_the_heat_is_carried_by_relaxation_times_at_300_K": {"frequency_THz": {"pure": 1.1}, "free_path_nm": {"pure": 470}}, "mean_scattering_rates_of_phonons_at_300_K_per_ns": {"0.5 THz": {"by_the_defects": 0.14, "by_their_mass_alone": 0.0024, "by_their_bonds_alone": 0.14, "in_the_pure_crystal": 2.5}, "1 THz": {"by_the_defects": 4.1, "by_their_mass_alone": 0.06, "by_their_bonds_alone": 4.1, "in_the_pure_crystal": 4.1}, "1.5 THz": {"by_the_defects": 34, "by_their_mass_alone": 0.93, "by_their_bonds_alone": 34, "in_the_pure_crystal": 23}, "2 THz": {"by_the_defects": 46, "by_their_mass_alone": 3.3, "by_their_bonds_alone": 37, "in_the_pure_crystal": 88}}}, "lowest_resonance": "none up to 2.9 THz, below which over 90% of the pure crystal's heat is carried", "the_guest's_neighbours": [{"to": "4 As", "distance_Å": 2.62, "stretching_constant_eV_per_Å2": 6.9}], "In's_neighbours_in_the_pure_crystal": [{"to": "4 As", "distance_Å": 2.65, "stretching_constant_eV_per_Å2": 5.3}], "principal_stiffnesses_against_moving_that_atom_alone_eV_per_Å2": {"Zr": [11.8, 11.8, 11.8], "In in the pure crystal": [8.4, 8.4, 8.4]}}, "PBEsol": {"mean_conductivity_at_300_K_without_free_carriers_W_per_m_K": {"pure": 21.6, "1e17 per cm³": 21.5, "1e18 per cm³": 21.3, "1e19 per cm³": 19.5, "1e20 per cm³": 12.9, "1e21 per cm³": 6.41}, "defects_per_cm3_that_lower_it_by": {"a tenth": 1e+19, "half": 1.9e+20}, "with_1e20_defects_per_cm3": {"fall_at_300_K_percent": 40, "added_thermal_resistivity_at_300_K_m_K_per_kW": 31, "conductivity_at_300_K_with_part_of_the_scattering_W_per_m_K": {"the change of mass alone": 20.9, "the change of the bonds alone": 13.0}, "other_conductivities_W_per_m_K": {"at 200 K": {"pure": 37.1, "with_defects": 18.4}, "at 400 K": {"pure": 14.6, "with_defects": 9.89}, "at 600 K": {"pure": 8.51, "with_defects": 6.62}, "with boundaries that limit free paths to 20 nm, at 300 K": {"pure": 3.21, "with_defects": 2.54}, "with boundaries that limit free paths to 100 nm, at 300 K": {"pure": 7.06, "with_defects": 4.72}, "with boundaries that limit free paths to 1000 nm, at 300 K": {"pure": 14.2, "with_defects": 8.14}}, "below_which_half_of_the_heat_is_carried_by_relaxation_times_at_300_K": {"frequency_THz": {"pure": 1.0}, "free_path_nm": {"pure": 360}}, "mean_scattering_rates_of_phonons_at_300_K_per_ns": {"0.5 THz": {"by_the_defects": 0.33, "by_their_mass_alone": 0.0033, "by_their_bonds_alone": 0.33, "in_the_pure_crystal": 3.2}, "1 THz": {"by_the_defects": 14, "by_their_mass_alone": 0.1, "by_their_bonds_alone": 14, "in_the_pure_crystal": 7.5}, "1.5 THz": {"by_the_defects": 54, "by_their_mass_alone": 2.4, "by_their_bonds_alone": 52, "in_the_pure_crystal": 40}, "2 THz": {"by_the_defects": 38, "by_their_mass_alone": 3.0, "by_their_bonds_alone": 29, "in_the_pure_crystal": 110}}}, "lowest_resonance": "none up to 2.6 THz, below which over 90% of the pure crystal's heat is carried", "the_guest's_neighbours": [{"to": "4 As", "distance_Å": 2.61, "stretching_constant_eV_per_Å2": 6.9}], "In's_neighbours_in_the_pure_crystal": [{"to": "4 As", "distance_Å": 2.65, "stretching_constant_eV_per_Å2": 5.2}], "principal_stiffnesses_against_moving_that_atom_alone_eV_per_Å2": {"Zr": [11.5, 11.5, 11.5], "In in the pure crystal": [7.9, 7.9, 7.9]}}}, "agreement": "At 300 K, 1e20 of these defects per cm³ lower the mean conductivity by 34% in r²SCAN, 36% in HSE06 and 40% in PBEsol. So the methods roughly agree on the added resistivity, whose largest value is 1.55 times the smallest. Beside that of the In that it replaces, the guest's mean stiffness is 45% higher in r²SCAN, 41% higher in HSE06 and 46% higher in PBEsol. In every method the change of the bonds alone scatters more than that of mass. The lowest resonance is at 2.3 THz in r²SCAN, but HSE06 and PBEsol have none in the range that was searched.", "structure": {"host": {"cell_in_Å": {"r²SCAN": {"a": 6.131}, "HSE06": {"a": 6.109}, "PBEsol": {"a": 6.123}}, "sites_in_r²SCAN": [["In", "4a", 0.0, 0.0, 0.0], ["As", "4c", 0.25, 0.25, 0.25]], "starting_structure": "a measured one from the Crystallography Open Database"}, "the_guest's_place_in_r²SCAN_as_fractions_of_the_cell": [0.0, 0.0, 0.0], "nearby_atoms_in_r²SCAN_in_Å_from_the_guest_with_x_along_a_and_y_in_the_plane_of_a_and_b": [["Zr", 0.0, 0.0, 0.0], ["As", 1.51, 1.51, 1.51], ["As", -1.51, -1.51, 1.51], ["As", -1.51, 1.51, -1.51], ["As", 1.51, -1.51, -1.51], ["In", 3.08, 3.08, -0.02], ["In", -3.08, -3.08, -0.02], ["In", -3.08, -0.02, -3.08], ["In", 0.02, 3.08, -3.08], ["In", 3.08, -0.02, 3.08], ["In", 0.02, -3.08, 3.08], ["In", 3.08, -3.08, 0.02], ["In", -0.02, -3.08, -3.08], ["In", 3.08, 0.02, -3.08], ["In", -3.08, 3.08, 0.02], ["In", -3.08, 0.02, 3.08], ["In", -0.02, 3.08, 3.08]]}, "notes": {"on all the methods": ["These values are for this defect alone, spread at random, with no clusters or precipitates. The higher concentrations may be far more than the crystal can dissolve.", "A charged defect comes with free carriers or with other defects that balance its charge, and their own scattering is left out, as is any heat that carriers conduct. For a shallow dopant, the free carriers can scatter more than the dopant does.", "The charge's pull on the ions is included only within the supercell. In 16 tests in r²SCAN, carrying it on to 11 Å by Coulomb's law typically raised the added resistivity by about 10% (from −4 to +21%), so it's probably a little low here, unless other charges screen that pull. The rates at the lowest frequencies typically rose by half, and at most nearly threefold, while some others fell. In 56 more tests it moved the lowest resonance by over 10% in about a tenth, and at most by a factor of two.", "Spin–orbit coupling is left out.", "In r²SCAN, the added resistivity at 1e20 per cm³ changes by 1.7% without the finest mesh of wavevectors, by relaxation times, and by 5% if the second neighbours' own force constants come from the strain alone.", "The pure crystal's band gap closes, or nearly so, at Γ in r²SCAN and PBEsol. The supercells' k-points avoid Γ, and have a gap.", "The pure crystal's own force constants and scattering rates were calculated once beforehand, in 125 core-hours, which the runs below leave out.", "VASP prints its BRMIX warning once in a charged cell's first, rough run, since that starts from neutral atoms' density. That one is harmless."], "on r²SCAN": ["Left free, it lost some of the symmetry of r²SCAN's structure in the small supercell, but gained under 1 meV by that. The single k-point lacks that symmetry too and is the likely cause, so it was relaxed again with the symmetry held, and that is the structure used."]}, "run_times": ["r²SCAN relaxation in VASP, 9 runs (64 to 216 atoms): 387 to 2,165 s each on 32 vCPUs (AMD EPYC, Intel Xeon).", "r²SCAN relaxation in VASP (64 atoms): 86 s on 16 vCPUs (AMD EPYC).", "r²SCAN force constants in VASP (64 atoms): 745 s on 16 vCPUs (Intel Xeon).", "the change in the force constants, and the supercell's stability, 4 runs: 1 to 3 s each on 4 vCPUs (AMD EPYC, Intel Xeon).", "r²SCAN force constants in VASP, 2 runs (216 atoms): 1,544 to 1,976 s each on 32 vCPUs (AMD EPYC).", "the T-matrix, and the Boltzmann equation in phono3py, 3 runs: 256 to 322 s each on 16 vCPUs (AMD EPYC, Intel Xeon).", "the scattering's phase shifts, for any resonances, 3 runs: 99 to 129 s each on 16 vCPUs (AMD EPYC).", "HSE06 relaxation in VASP (64 atoms): 383 s on 16 vCPUs (AMD EPYC).", "HSE06 force constants in VASP (64 atoms): 1,677 s on 16 vCPUs (Intel Xeon).", "PBEsol relaxation in VASP, 2 runs (64 atoms): 266 to 359 s each on 16 vCPUs (AMD EPYC, Intel Xeon).", "PBEsol force constants in VASP (64 atoms): 307 s on 16 vCPUs (AMD EPYC)."]}